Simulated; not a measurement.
{"formula": "NdMg12", "space_group": "I4/mmm", "property": "shifts of the vibrations at Γ with pressure", "method": {"name": "harmonic modes at Γ, from force constants by perturbation theory in r²SCAN, in cells with 2% less and more volume, with the shape and atoms relaxed", "program": "Our DFT code, with our own scripts for the modes and their slopes", "known_error": "In our only test on a metal, Sb, the slope was nearly twice the measured one, while in 14 insulators without moments, half of 62 measured slopes, all under 10 cm⁻¹ per GPa, were met within 0.4."}, "notes": ["A Grüneisen parameter is −d ln ν/d ln V, and a slope is that times the frequency over the bulk modulus, both at zero pressure and 0 K.", "In our tests, two codes' Grüneisen parameters differed by up to 0.15 for lines above 170 cm⁻¹, and mostly by up to 0.4 for those from 90 to 150, and none under 90 was compared. For a line near 90 cm⁻¹ that pressure softens fast, they were −5.9 and −4.4.", "In our tests on 20 non-magnetic metals in r²SCAN, 1.5 times the k-points along each axis changed the highest line's Grüneisen parameter by 3% or less in 18, and by 10 and 14% in the other two.", "The k-points can move a metal's low modes far: in our tests a denser mesh raised one by half in one metal, and made a large imaginary one real in another.", "Our tests of these vibrations against measurement had no crystal with a partly filled 4f shell in the core.", "The remaining notes are on the crystal's structure and ground state.", "Nd is calculated as trivalent, with its 4f electrons held in the core, so their moment and levels are left out. Its PAW file is pslibrary's, regenerated with an added f projector that was set by agreement with VASP."], "caution": "Some of these results are doubtful; see the notes after them.", "values": {"highest_mode_slope_cm-1_per_GPa": 11.3, "highest_mode_gruneisen_parameter": 1.36, "least_gruneisen_parameter_of_modes_from_50_cm-1": 1.0, "modes": [{"frequency_cm-1": 78, "symmetry": "A2u", "allowed_in": "infrared", "gruneisen_parameter": 1.3, "slope_cm-1_per_GPa": 2.5, "kinetic_energy_and_motion": "Mg 64%, Nd 36%"}, {"frequency_cm-1": 92, "symmetry": "Eu", "allowed_in": "infrared", "gruneisen_parameter": 1.8, "slope_cm-1_per_GPa": 4.0, "kinetic_energy_and_motion": "Nd 61%, Mg 39%"}, {"frequency_cm-1": 107, "symmetry": "B1g", "allowed_in": "Raman", "gruneisen_parameter": 1.2, "slope_cm-1_per_GPa": 3.2, "kinetic_energy_and_motion": "Mg 100%"}, {"frequency_cm-1": 112, "symmetry": "B1u", "allowed_in": "neither Raman nor infrared", "gruneisen_parameter": 1.2, "slope_cm-1_per_GPa": 3.4, "kinetic_energy_and_motion": "Mg 100%"}, {"frequency_cm-1": 116, "symmetry": "A2u", "allowed_in": "infrared", "gruneisen_parameter": 1.3, "slope_cm-1_per_GPa": 3.7, "kinetic_energy_and_motion": "Mg 70%, Nd 30%"}, {"frequency_cm-1": 116, "symmetry": "B2u", "allowed_in": "neither Raman nor infrared", "gruneisen_parameter": 1.9, "slope_cm-1_per_GPa": 5.4, "kinetic_energy_and_motion": "Mg 100%"}, {"frequency_cm-1": 122, "symmetry": "Eg", "allowed_in": "Raman", "gruneisen_parameter": 1.4, "slope_cm-1_per_GPa": 4.1, "kinetic_energy_and_motion": "Mg 100%"}, {"frequency_cm-1": 130, "symmetry": "Eu", "allowed_in": "infrared", "gruneisen_parameter": 1.2, "slope_cm-1_per_GPa": 3.8, "kinetic_energy_and_motion": "Mg 95%"}, {"frequency_cm-1": 144, "symmetry": "B2u", "allowed_in": "neither Raman nor infrared", "gruneisen_parameter": 1.0, "slope_cm-1_per_GPa": 3.6, "kinetic_energy_and_motion": "Mg 100%"}, {"frequency_cm-1": 161, "symmetry": "Eu", "allowed_in": "infrared", "gruneisen_parameter": 1.4, "slope_cm-1_per_GPa": 5.7, "kinetic_energy_and_motion": "Mg 99%"}, {"frequency_cm-1": 175, "symmetry": "A2u", "allowed_in": "infrared", "gruneisen_parameter": 1.38, "slope_cm-1_per_GPa": 5.9, "kinetic_energy_and_motion": "Mg 99%"}, {"frequency_cm-1": 190, "symmetry": "Eu", "allowed_in": "infrared", "gruneisen_parameter": 1.35, "slope_cm-1_per_GPa": 6.3, "kinetic_energy_and_motion": "Mg 100%"}, {"frequency_cm-1": 190, "symmetry": "B2g", "allowed_in": "Raman", "gruneisen_parameter": 1.46, "slope_cm-1_per_GPa": 6.8, "kinetic_energy_and_motion": "Mg 100%"}, {"frequency_cm-1": 191, "symmetry": "A2g", "allowed_in": "neither Raman nor infrared", "gruneisen_parameter": 1.35, "slope_cm-1_per_GPa": 6.3, "kinetic_energy_and_motion": "Mg 100%"}, {"frequency_cm-1": 194, "symmetry": "Eg", "allowed_in": "Raman", "gruneisen_parameter": 1.49, "slope_cm-1_per_GPa": 7.1, "kinetic_energy_and_motion": "Mg 100%"}, {"frequency_cm-1": 195, "symmetry": "A1g", "allowed_in": "Raman", "gruneisen_parameter": 1.51, "slope_cm-1_per_GPa": 7.2, "kinetic_energy_and_motion": "Mg 100%"}, {"frequency_cm-1": 200, "symmetry": "A1u", "allowed_in": "neither Raman nor infrared", "gruneisen_parameter": 1.23, "slope_cm-1_per_GPa": 6.1, "kinetic_energy_and_motion": "Mg 100%"}, {"frequency_cm-1": 220, "symmetry": "A1g", "allowed_in": "Raman", "gruneisen_parameter": 1.56, "slope_cm-1_per_GPa": 8.4, "kinetic_energy_and_motion": "Mg 100%"}, {"frequency_cm-1": 220, "symmetry": "B1u", "allowed_in": "neither Raman nor infrared", "gruneisen_parameter": 1.21, "slope_cm-1_per_GPa": 6.5, "kinetic_energy_and_motion": "Mg 100%"}, {"frequency_cm-1": 221, "symmetry": "Eu", "allowed_in": "infrared", "gruneisen_parameter": 1.34, "slope_cm-1_per_GPa": 7.2, "kinetic_energy_and_motion": "Mg 100%"}, {"frequency_cm-1": 221, "symmetry": "B1g", "allowed_in": "Raman", "gruneisen_parameter": 1.49, "slope_cm-1_per_GPa": 8.1, "kinetic_energy_and_motion": "Mg 100%"}, {"frequency_cm-1": 230, "symmetry": "A2g", "allowed_in": "neither Raman nor infrared", "gruneisen_parameter": 1.27, "slope_cm-1_per_GPa": 7.1, "kinetic_energy_and_motion": "Mg 100%"}, {"frequency_cm-1": 250, "symmetry": "B2u", "allowed_in": "neither Raman nor infrared", "gruneisen_parameter": 1.42, "slope_cm-1_per_GPa": 8.7, "kinetic_energy_and_motion": "Mg 100%"}, {"frequency_cm-1": 264, "symmetry": "A2u", "allowed_in": "infrared", "gruneisen_parameter": 1.29, "slope_cm-1_per_GPa": 8.3, "kinetic_energy_and_motion": "Mg 100%"}, {"frequency_cm-1": 273, "symmetry": "B2g", "allowed_in": "Raman", "gruneisen_parameter": 1.35, "slope_cm-1_per_GPa": 9.1, "kinetic_energy_and_motion": "Mg 100%"}, {"frequency_cm-1": 281, "symmetry": "Eu", "allowed_in": "infrared", "gruneisen_parameter": 1.42, "slope_cm-1_per_GPa": 9.8, "kinetic_energy_and_motion": "Mg 100%"}, {"frequency_cm-1": 338, "symmetry": "Eu", "allowed_in": "infrared", "gruneisen_parameter": 1.36, "slope_cm-1_per_GPa": 11.3, "kinetic_energy_and_motion": "Mg 100%"}], "bulk_modulus_GPa": 41, "percent_change_of_axes_for_1_percent_of_volume": {"a": 0.33, "c": 0.35}}, "structure": {"cell": {"a": 10.266, "c": 5.89}, "sites": [["Nd", "2a", 0, 0, 0], ["Mg", "8f", 0.25, 0.25, 0.25], ["Mg", "8i", 0.3518, 0, 0], ["Mg", "8j", 0.2873, 0.5, 0]], "relaxed_in": "r²SCAN", "starting_structure": "a measured one from the Crystallography Open Database"}, "ground_state": {"method": "r²SCAN", "program": "our DFT code", "energy_above_hull_meV_per_atom": 0, "magnetic_order_without_4f_moments": "none"}, "notes_on_the_results": {"notes": ["If it's really a metal, free electrons largely hide the infrared lines.", "A separate calculation of its harmonic spectrum, by frozen waves, found no imaginary mode at its own wavevectors."]}, "run_times": {"this_property": ["Our DFT code, r²SCAN relaxation in a fixed cell, 5 runs (13 atoms, 320 k-points): from 13 s (1 step) to 37 s (3 steps) on 16 vCPUs (Intel Xeon), summing to 2.0 min.", "Our DFT code, r²SCAN DFPT Γ-point phonons with their ground state, 3 runs (13 atoms, 320 k-points): 14 to 26 min each on 16 vCPUs (Intel Xeon), summing to 55 min.", "Together these used 15 vCPU-hours."]}}